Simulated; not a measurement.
{"formula": "La2Fe2C2N", "space_group": "C2/m", "property": "magnetic ground state among collinear orders", "method": {"name": "r²SCAN", "program": "dft", "known_error": "On metals of V to Ni other than oxides and halides in our tests, it told rightly whether a magnet has a net moment or is an antiferromagnet in 82 of 96, made strong magnets' net moments 14% too large on average, and gave moments to 13 of 22 that have no magnetic order. Its competing phases and elements may have used any of our builds. Put on one zero, their energies agreed within 0.13 meV per atom in nine of ten, but about one magnetic run in fifty ended in another state."}, "notes": ["The moments are spins alone, and a site's is that within a sphere whose radius is about 0.4 of its atom's shortest bond.", "Plain r²SCAN's moments in the antiferromagnetic metals that we tested were about right where the measured ones are large, but 1 to 2 μB too high where those are about 2 μB or less. Plain r²SCAN also gives moments, small or large, to many metals that have no magnetic order.", "r²SCAN puts the magnetic metals Cr, Fe and Co too low in energy beside many of their compounds, so this crystal's energy above the hull may be too high."], "caution": "Some of these results are doubtful; see the notes after them.", "structure": {"cell": {"a": 10.496, "b": 3.498, "c": 6.445, "beta": 122.42}, "sites": [["La", "4i", 0.4358, 0, 0.6731], ["Fe", "4i", 0.2031, 0, 0.0822], ["C", "4i", 0.1973, 0, 0.7622], ["N", "2a", 0, 0, 0]], "relaxed_in": "r²SCAN", "starting_structure": "a calculated one from the Alexandria database"}, "values": {"magnetic_order": "antiferromagnetic", "kind_of_order_is_decided_in_this_method": true, "net_moment_μB_per_formula_unit": 0.0, "site_moments_μB": {"Fe": [2.24, -2.24]}, "list_of_orders": [{"order": "the ground state's order (spins opposed in half of the Fe–Fe pairs at 2.50 Å, all at 3.80 Å and all at 5.64 Å)", "energy_meV_per_magnetic_atom": -197}, {"order": "spins opposed in half of the Fe–Fe pairs at 2.50 Å, all at 3.80 Å and none at 5.64 Å", "energy_meV_per_magnetic_atom": -195}, {"order": "spins opposed in all of the Fe–Fe pairs at 2.50 Å, all at 3.80 Å and all at 5.64 Å", "energy_meV_per_magnetic_atom": -129}, {"order": "spins opposed in half of the Fe–Fe pairs at 2.50 Å, none at 3.80 Å and none at 5.64 Å", "energy_meV_per_magnetic_atom": -118}, {"order": "parallel spins (1.6 μB on Fe)", "energy_meV_per_magnetic_atom": 0}]}, "ground_state": {"method": "r²SCAN", "program": "dft", "energy_above_hull_meV_per_atom": 196}, "notes_on_the_results": {"notes": ["By their coarse meshes of k-points, the list's energies can be several meV off.", "Spins are opposed in half of the Fe–Fe pairs at 2.50 Å and in all at 3.50 Å. The spins form (111) layers 1.1 to 1.5 Å apart, two up and two down. The pairs that N bridges at over 140° are Fe–N–Fe at 3.80 Å (180°), all opposed.", "This is the lowest state found from 29 collinear starts. The list's distances and energies, per Fe, are from rougher runs with fewer k-points, on one structure close to the final one. With the two compared states relaxed and with the full k-points, this state lies 151 meV per Fe below parallel spins. The list leaves out further states, from −111 up.", "By our own fit to the orders' energies, the Fe–Fe pairs at 2.50 Å favour opposed spins, yet this order has half of them parallel. So a non-collinear order, which this search leaves out, may be lower.", "In its magnetic order, a distortion strains the crystal by up to 1.1% and shifts atoms by up to 0.04 Å, which is averaged out in the structure that is given."]}}